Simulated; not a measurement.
{"formula": "Sc6ZrIn", "space_group": "P4/mmm", "property": "magnetic ordering temperature, exchange couplings and magnons", "method": {"name": "r²SCAN linear response, with a classical Monte Carlo", "program": "The DFT code and UppASD 6.0.2"}, "notes": ["The spins are turned slightly, with all the electrons free to relax, and the energy is mapped on E = −Σ J e·e over pairs of unit vectors, so a positive J favours parallel spins.", "The model leaves out anisotropy, which can hold a collinear order against a small gain.", "The Curie–Weiss temperature is much rougher than an ordering temperature, and can have the wrong sign where couplings compete.", "A coupling's neighbours are the number of such pairs that an atom of its first site has, on average.", "An element's sites are numbered as they come in the structure."], "caution": "Some of these results are doubtful; see the notes after them.", "structure": {"cell": {"a": 4.592, "c": 9.037}, "sites": [["Sc", "1a", 0, 0, 0], ["Sc", "1b", 0, 0, 0.5], ["Sc", "4i", 0, 0.5, 0.2498], ["Zr", "1c", 0.5, 0.5, 0], ["In", "1d", 0.5, 0.5, 0.5]], "relaxed_in": "r²SCAN", "starting_structure": "a calculated one from the Alexandria database"}, "values": {"neel_temperature_K": null, "mean_field_temperature_K": null, "curie_weiss_temperature_K": 110, "model_keeps_the_order": false, "magnon_bandwidth_meV": null, "mean_spins_with_what_they_induce_μB": {"Sc2": 0.52, "Sc3": 0.42}, "chief_couplings": [{"pair": "Sc2–Sc3", "distance_Å": 3.22, "neighbours": 8, "spins": "parallel", "J_meV": 10.4}, {"pair": "Sc3–Sc3", "distance_Å": 3.25, "neighbours": 4, "spins": "parallel", "J_meV": 4.4}, {"pair": "Sc3–Sc3", "distance_Å": 4.52, "neighbours": 1, "spins": "opposed", "J_meV": 9.5}, {"pair": "Sc3–Sc3", "distance_Å": 4.52, "neighbours": 1, "spins": "parallel", "J_meV": 1.6}, {"pair": "Sc3–Sc3", "distance_Å": 4.59, "neighbours": 2, "spins": "parallel", "J_meV": -7.3}, {"pair": "Sc3–Sc3", "distance_Å": 4.59, "neighbours": 2, "spins": "parallel", "J_meV": -3.2}, {"pair": "Sc3–Sc3", "distance_Å": 5.56, "neighbours": 4, "spins": "opposed", "J_meV": -5.0}, {"pair": "Sc3–Sc3", "distance_Å": 5.56, "neighbours": 4, "spins": "parallel", "J_meV": -0.6}, {"pair": "Sc3–Sc3", "distance_Å": 6.44, "neighbours": 2, "spins": "opposed", "J_meV": -11.3}, {"pair": "Sc3–Sc3", "distance_Å": 6.44, "neighbours": 2, "spins": "parallel", "J_meV": 2.2}, {"pair": "Sc3–Sc3", "distance_Å": 6.44, "neighbours": 4, "spins": "half opposed", "J_meV": -1.2}, {"pair": "Sc2–Sc2", "distance_Å": 4.59, "neighbours": 4, "spins": "parallel", "J_meV": 5.0}]}, "ground_state": {"method": "r²SCAN", "program": "dft", "energy_above_hull_meV_per_atom": 52, "magnetic_order": "antiferromagnetic", "kind_of_order_is_decided_in_this_method": false}, "notes_on_the_results": {"notes": ["The state that began with all its spins parallel has moments of quite other sizes, and lies 3.2 meV per spin above this order in r²SCAN, which is far less than in the model. So its spins don't follow the model, and none of these values can be relied on.", "In this calculation it is a metal.", "All of one atom's couplings add up to: Sc2 +72.2, Sc3 +39.6 meV. In such a sum each counts as positive where it favours this order. The model fades them out between 12 and 24 Å, and each sum is of the faded ones, though the chief couplings are given whole. In the model, parallel spins lie 14 meV per spin above this order, with the structure held.", "Cooled in UppASD, the model ends in a spiral or canted state, 17 meV per spin below this order. That gain is 43.1% of the cooled state's energy. In that state the Sc2–Sc3 pairs at 3.22 Å that are parallel in this order have a mean cosine of +0.15, and the Sc3–Sc3 pairs at 4.59 Å that are parallel in this order have a mean cosine of −0.95.", "In a classical Monte Carlo (UppASD) the cooled state orders at 290 K, against 353 K in mean field. Since that state isn't the collinear order that was calculated, neither of its temperatures is given as a value. Couplings from small turns may not hold so far from the calculated order, so they suggest only that turning some spins would lower it. Moments this small change their size as they turn, which the model leaves out, so the temperatures may be wrong by a factor of two or more.", "The response is on a k-mesh of 363 points, with a smearing of 0.1 eV.", "A metal's distant couplings converge slowly. In our test on 142 metals of up to 16 atoms, by the force theorem, a k-mesh 1.5 times as fine, with the couplings faded out by 36 Å, changed the mean-field temperature by a median 1%. It changed those stiffnesses and magnon speeds that we would give as values by a median 3%, and one in ten by over 14%, and it reversed the order's stability against small turns in 9 of the metals.", "The remaining notes are on the crystal's structure and ground state.", "The magnetic order is undecided, since the lowest states are too close to rank with confidence. DFT often gives a metal weak moments that the real one lacks, so this one's may not be real."]}, "run_times": {"this_property": ["r²SCAN single point (16 atoms, 36 k-points, spin-polarised, light settings): 44 s on 4 vCPUs (AMD EPYC).", "r²SCAN single point with exchange couplings (16 atoms, 363 k-points, spin-polarised): 19 min on 60 vCPUs (Intel Xeon).", "UppASD, classical Heisenberg Monte Carlo temperature scan with the model's ground state (10 spins and 7,636 couplings per cell, supercells of some thousands of spins): 13 min on 4 vCPUs (AMD EPYC).", "Together these used 20 vCPU-hours."]}}